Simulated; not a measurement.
{"formula": "CrRh4Ir", "space_group": "Cmmm", "property": "optical response and colour of a metal", "method": {"name": "r²SCAN", "program": "dft", "known_error": "In our tests on 21 metals, its reflectance near 633 nm missed the measured one by 4 percentage points in the median, but by 19 to 28 in copper, TiN and AuAl₂, and in an earlier test by 38 in VN."}, "notes": ["The spectrum is that of independent particles, without local fields or spin–orbit coupling. The free electrons' damping isn't calculated, but taken as 0.1 eV. The transitions between bands are smeared by 0.1 eV, and their lifetimes, which would smooth peaks and dips, are left out.", "A reflectance is a flat surface's at normal incidence, and the colour is that of its mirror reflection in daylight. They and ε are means over polarisations. The film is free-standing and has that mean ε, and the sunlight is AM1.5G. The sphere is far smaller than the wavelength, and a value for a range is a mean over photon energy. The dip is the lowest clear local minimum from 390 to 750 nm, and its place is only rough.", "These are the figures of the magnetic order that is given, and can change much with that order. The plasma energy and colour can be far off if the moments are false.", "The lowest plasmon is taken as the first energy at which ε₁ rises through zero with an ε₂ under 2, or under 5 if that zero is sharp. The strongest peak of energy loss can lie far higher. Over 8 eV ε₁ often grazes zero, so the plasmon can be many eV wide, and another zero could have counted. Its energy hasn't been tested against measurement.", "The remaining notes are on the crystal's structure and ground state.", "r²SCAN can give a metal moments that are too large, or that the real one lacks, and can choose the wrong order."], "values": {"unscreened_plasma_energy_of_free_electrons_eV": 6.76, "least_unscreened_plasma_energy_over_polarisations_eV": 5.95, "polarisation_of_plasmon_and_onset": "along c", "lowest_plasmon_eV": 9.32, "interband_onset_eV": null, "reflectance_percent": {"450 nm": 72, "550 nm": 74, "633 nm": 75, "650 nm": 75}, "permittivity_at_633_nm": {"ε1": -23, "ε2": 42}, "dip_in_reflectance": {"wavelength_nm": 390, "reflectance_percent": 71}, "interband_ε2": {"0.5 eV": 137, "0.75 eV": 83, "1 eV": 63, "1.25 eV": 56, "1.5 eV": 54, "2 eV": 40, "3 eV": 21, "5 eV": 5.0}, "plasmonic_quality_−ε1/ε2_at_633_nm": 0.56, "colour_CIELAB": {"L*": 89, "a*": 1, "b*": 2, "C*": 2}, "sunlight_absorbed_by_an_opaque_piece_percent": 24, "daylight_through_a_10_nm_film_percent": 10, "width_of_hyperbolic_range_eV": 0.0, "absorption_of_a_small_sphere_in_water_um2_per_um3": {"400 to 700 nm": 7.3, "700 to 1350 nm": 2.2}, "mean_interband_ε2_from_800_to_2500_nm": 72}, "structure": {"cell": {"a": 3.79, "b": 11.401, "c": 3.789}, "sites": [["Cr", "2a", 0, 0, 0], ["Rh", "4i", 0, 0.3365, 0], ["Rh", "4j", 0, 0.1641, 0.5], ["Ir", "2c", 0.5, 0, 0.5]], "relaxed_in": "r²SCAN", "starting_structure": "a calculated one from the Alexandria database"}, "ground_state": {"method": "r²SCAN", "program": "dft", "energy_above_hull_meV_per_atom": 0, "magnetic_order": "ferromagnetic"}, "notes_on_the_results": {"notes": ["The free electrons' plasma energy is 6.76 eV (7.1 along a, 6.0 along b and 7.2 along c). The plasmon is given for light polarised along c, where the crystal conducts best. With the transitions between bands, the lowest plasmon lies at 9.32 eV, where that polarisation's ε₁ rises through zero and ε₂, with the free electrons' part, is 1.7.", "For light polarised along c, the ε₂ of the transitions between bands is already over 1 at 0.3 eV, the lowest energy that is looked at, so no onset is given. A clear window, in which it stays under 1 just above the plasmon, is looked for only where the plasmon lies under 5 eV.", "At 633 nm, depending on the polarisation, it reflects 76% along a, 75% along b and 73% along c, a contrast of 3 points.", "The absorption of a small sphere of it in water has no strong, clear peak between 0.5 and 5 eV, but rises to 70 μm² per μm³ by 5 eV. The sphere's plasmon needs ε₁ near −3.5 and a small ε₂."]}, "run_times": {"this_property": ["r²SCAN single point with independent-particle optics (6 atoms, 1,280 k-points, 640-point k-mesh for the optics, 110 bands, k·p interpolation between the k-points, spin-polarised): 63 s on 16 vCPUs (AMD EPYC)."]}}